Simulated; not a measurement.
{"formula": "Tb2Ti2O5S2", "space_group": "I4/mmm", "property": "electric field gradients and quadrupole couplings", "method": {"name": "r²SCAN", "program": "our DFT code", "known_error": "In our tests on 74 crystals, 83 quadrupole couplings of various elements lay typically 10% from the measured ones, and within 25% four times in five, though small ones can be far off."}, "notes": ["The gradients are for atoms at rest. Vzz is the tensor's principal value of largest size. A coupling is the size of eQVzz/h, for the isotope's tabulated quadrupole moment Q (Stone, IAEA, INDC(NDS)-0833, 2021). A site's number counts its element's sites in the structure's order.", "Any hyperfine field from the 4f moments of Tb is left out.", "The remaining notes are on the crystal's structure and ground state.", "Tb is calculated as trivalent, with its 4f electrons held in the core, so their moment and levels are left out. Its PAW file is pslibrary's, regenerated with an added f projector that was set by agreement with VASP.", "Tb's filled 4f level can really lie above the anions' bands, and narrow the gap greatly."], "structure": {"cell": {"a": 3.778, "c": 22.951}, "sites": [["Tb", "4e", 0, 0, 0.3339], ["Ti", "4e", 0, 0, 0.0783], ["O", "2a", 0, 0, 0], ["O", "8g", 0, 0.5, 0.099], ["S", "4e", 0, 0, 0.2046]], "relaxed_in": "r²SCAN", "starting_structure": "a measured one from the Crystallography Open Database"}, "values": {"sites": {"Tb": {"Vzz_1e21_V_per_m2": null}, "Ti": {"Vzz_1e21_V_per_m2": 2.79, "asymmetry": 0.0, "Vzz_axis": "along c (towards a neighbouring O)", "isotope": "49Ti", "quadrupole_coupling_size_MHz": 16.7, "highest_NQR_line_MHz": 3.57}, "O1": {"Vzz_1e21_V_per_m2": 1.84, "asymmetry": 0.0, "isotope": "17O", "quadrupole_coupling_size_MHz": 1.14, "highest_NQR_line_MHz": 0.342}, "O2": {"Vzz_1e21_V_per_m2": 3.1, "asymmetry": 0.22, "isotope": "17O", "quadrupole_coupling_size_MHz": 1.92, "highest_NQR_line_MHz": 0.57}, "S": {"Vzz_1e21_V_per_m2": 0.87, "asymmetry": 0.0, "isotope": "33S", "quadrupole_coupling_size_MHz": 1.45, "highest_NQR_line_MHz": 0.727}}}, "ground_state": {"method": "r²SCAN", "program": "our DFT code", "energy_above_hull_meV_per_atom": 0, "magnetic_order_without_4f_moments": "none"}, "notes_on_the_results": {"notes": ["In 10²¹ V/m², Vzz comes out as +5.53 (asymmetry 0.00) at Tb. That isn't given as a value, since the 4f electrons are frozen as a round shell, which leaves out their own gradient.", "The remaining notes are on the crystal's structure and ground state.", "At its size, the gap in r²SCAN is typically 20 to 40% too narrow, by our tests, and can be under half the real one."]}, "run_times": {"this_property": ["Our DFT code, r²SCAN single point with electric field gradients (11 atoms, 256 k-points): 8 s on 4 vCPUs (AMD EPYC)."]}}